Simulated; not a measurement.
{"formula": "BaSn2S5", "space_group": "Pccn", "property": "relaxed structure and ground state", "method": {"name": "BLYP", "program": "dft", "in_general": "The crystal is relaxed with density functional theory in a plane-wave PAW code, using BLYP, a GGA functional, with spin. DFT starts from a learned potential's guess (PET-MAD or PET-OMat) where that lies near the starting structure, and from the starting structure too where the guess goes far. A few collinear magnetic orders are tried wherever a moment survives, and the relaxation keeps the starting symmetry unless such an order lowers it. All this is at 0 K, for perfectly ordered crystals, without zero-point energy, spin–orbit coupling, a Hubbard U or long-range dispersion forces."}, "values": {"volume_Å3_per_atom": 29.05, "density_g_per_cm3": 3.82, "formation_energy_eV_per_atom": -0.825, "band_gap_eV": 1.32, "least_direct_gap_eV": 1.41, "magnetic_order": "none"}, "structure": {"cell": {"a": 6.884, "b": 11.088, "c": 12.18}, "sites": [["Ba", "4c", 0.25, 0.25, 0.2049], ["Sn", "8e", 0.2474, 0.5588, 0.4763], ["S", "4d", 0.25, 0.75, 0.357], ["S", "8e", 0.0514, 0.5226, 0.6443], ["S", "8e", 0.0728, 0.1308, 0.4341]], "relaxed_in": "BLYP", "starting_structure": "a measured one from the Crystallography Open Database", "before_relaxation": {"space_group": "Pccn", "cell": {"a": 6.674, "b": 10.607, "c": 11.394}, "sites": [["Ba", "4c", 0.25, 0.25, 0.198], ["Sn", "8e", 0.2465, 0.5596, 0.4728], ["S", "4d", 0.25, 0.75, 0.3455], ["S", "8e", 0.0501, 0.5292, 0.6492], ["S", "8e", 0.0702, 0.1349, 0.4349]]}}, "measured": ["Measured at an unlisted temperature: a = 6.674 Å, b = 10.607 Å and c = 11.394 Å (Luo et al., Inorganic Chemistry, 2012; COD 4331672). The relaxed volume is 15.3% larger. In the measured cell, the relaxed fractional coordinates put every atom within 0.14 Å of its measured place."], "notes_on_the_results": {"notes": ["Relaxed BaSn₂S₅: space group Pccn, 32 atoms in the primitive cell, 29.05 Å³ per atom, 3.82 g/cm³", "Neighbours: Ba has 10 S at 3.32 to 3.76 Å. Sn has 5 S at 2.48 to 2.68 Å [SnS₅ trigonal bipyramid]. S1 has 2 Sn at 2.57 Å (111° apart) and 2 Ba at 3.52 Å. S2 has 2 Sn at 2.48 and 2.68 Å (91° apart) and 2 Ba at 3.40 and 3.75 Å. S3 has 2 Sn at 2.49 and 2.62 Å (95° apart) and 2 Ba at 3.32 and 3.76 Å. The shortest Sn–Sn distance is 3.69 Å.", "Formation energy: −0.825 eV per atom, from bcc Ba (space group Im-3m), grey Sn (space group Fd-3m) and orthorhombic S₈ (space group Fddd).", "Magnetism: no moments survive from a start with parallel spins.", "Band gap (BLYP): 1.32 eV, indirect, from a point near k = (0.03, 0.06, 0.42) to Γ. At their nearest, the two edges' k-points lie 0.22 Å⁻¹ apart. The least direct gap is 1.41 eV, at Γ. Here k is in the reciprocal axes of the conventional cell."]}, "run_times": {"this_calculation": ["The learned potential PET-MAD, first guess at the structure, which DFT may not use (32 atoms): 12 s on 4 vCPUs (AMD EPYC).", "BLYP single point (32 atoms, 12 k-points, spin-polarised): 53 s on 4 vCPUs (AMD EPYC).", "BLYP single point (32 atoms, 54 k-points): 10 s on 16 vCPUs (AMD EPYC).", "BLYP relaxation (32 atoms, 12 k-points, 7 steps): 19 s on 16 vCPUs (AMD EPYC).", "BLYP single point with band energies, 2 runs (32 atoms, 12 k-points): 11 s (bands at 24 k-points) and 16 s (bands at 40 k-points) on 16 vCPUs (AMD EPYC).", "BLYP single point with band energies (32 atoms, 12 k-points, bands at 7 k-points): 40 s on 4 vCPUs (AMD EPYC).", "Together these used 22 vCPU-minutes."]}}